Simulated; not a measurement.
{"formula": "MgV4Ir5", "space_group": "P4/mmm", "property": "relaxed structure and formation energy", "method": {"name": "r²SCAN", "program": "dft", "known_error": "On magnetic metals in our tests, it missed measured formation enthalpies by 0.08 eV per atom and volumes by 2% on average. Its competing phases and elements may have used any of our builds. Put on one zero, their energies agreed within 0.13 meV per atom in nine of ten, but about one magnetic run in fifty ended in another state."}, "notes": ["A learned potential took the relaxation's first steps, and DFT finished it. No distortion of lower symmetry was looked for, except any that an order of spins or orbitals brings, so the crystal may be unstable against one.", "The values with spin–orbit coupling rest on a further run, with no atom moved and the spins started along c. All the others leave it out.", "The hull is built from a list of measured and predicted phases of these elements, in the same method. Most of those were relaxed by a learned potential and then loosely by DFT, which in a few left the potential's cell as it was.", "In our tests the cohesive energies of 22 transition metals missed by 0.4 eV per atom on average, and a compound carries its elements' errors in proportion.", "The states at the Fermi level are averaged over about 0.1 eV.", "A label such as V1 counts that element's sites, in the structure's order.", "The formation energy is relative to hcp Mg, bcc V and fcc Ir.", "Our list of phases has no other structure of this formula, so none was compared.", "r²SCAN can give a metal moments that are too large, or that the real one lacks, and can choose the wrong order."], "caution": "Some of these results are doubtful; see the notes after them.", "structure": {"cell": {"a": 2.806, "c": 17.842}, "sites": [["Mg", "1a", 0, 0, 0], ["V", "2g", 0, 0, 0.1997], ["V", "2g", 0, 0, 0.4003], ["Ir", "1d", 0.5, 0.5, 0.5], ["Ir", "2h", 0.5, 0.5, 0.1091], ["Ir", "2h", 0.5, 0.5, 0.3024]], "relaxed_in": "r²SCAN", "before_relaxation": {"source": "a calculated one from the Alexandria database", "space_group": "P4/mmm", "cell": {"a": 2.798, "c": 18.218}, "sites": [["Mg", "1a", 0, 0, 0], ["V", "2g", 0, 0, 0.2009], ["V", "2g", 0, 0, 0.4006], ["Ir", "1d", 0.5, 0.5, 0.5], ["Ir", "2h", 0.5, 0.5, 0.1096], ["Ir", "2h", 0.5, 0.5, 0.3014]]}}, "values": {"formation_energy_eV_per_atom": -0.542, "energy_above_hull_meV_per_atom": 40, "cohesive_energy_eV_per_atom": 6.14, "band_gap_eV": 0.0, "states_at_fermi_level_per_eV_per_atom": 0.68, "unenhanced_sommerfeld_coefficient_mJ_per_K2_per_mol_of_atoms": 1.59, "density_g_per_cm3": 14.06, "volume_Å3_per_atom": 14.04, "magnetic_order": "ferrimagnetic", "kind_of_order_is_decided_in_this_method": false, "net_moment_μB_per_formula_unit": 1.69, "formation_energy_with_spin_orbit_eV_per_atom": -0.537, "band_gap_with_spin_orbit_eV": 0.0, "states_at_fermi_level_with_spin_orbit_per_eV_per_atom": 0.7, "dimensions_of_bonding": 3, "is_polar": false, "nearest_neighbours_Å": {"V–Ir": 2.56, "Mg–Ir": 2.78}, "neighbours": {"Mg": "8 Ir at 2.78 Å and 4 Mg at 2.81 Å [cuboctahedron]", "V1": "8 Ir (4 at 2.56 and 4 at 2.70 Å) and 4 V at 2.81 Å [cuboctahedron]", "V2": "8 Ir (4 at 2.64 and 4 at 2.67 Å) and 4 V at 2.81 Å [cuboctahedron]", "Ir1": "8 V at 2.67 Å and 4 Ir at 2.81 Å [cuboctahedron]", "Ir2": "4 V at 2.56 Å, 4 Mg at 2.78 Å and 4 Ir at 2.81 Å [cuboctahedron]", "Ir3": "8 V (4 at 2.64 and 4 at 2.70 Å) and 4 Ir at 2.81 Å [cuboctahedron]"}, "shortest_distances_of_other_pairs_Å": {"Mg–V": 3.56}, "lowest_mixture_of_other_formulas": [{"formula": "VIr", "space_group": "Cmmm", "share_of_atoms": 0.7, "formation_energy_eV_per_atom": -0.605, "structure_is_from": "the Materials Project"}, {"formula": "Mg2VIr3", "space_group": "Cmmm", "share_of_atoms": 0.3, "formation_energy_eV_per_atom": -0.529, "structure_is_by_analogy": true}], "energy_above_that_mixture_meV_per_atom": 40}, "notes_on_the_results": {"notes": ["The magnetic order is undecided, since the lowest states are too close to rank with confidence."]}, "run_times": {"relaxation_and_ground_state": ["The learned potential PET-OMat, first guess at the structure, which DFT may not use (10 atoms): 9 s on 4 vCPUs (AMD EPYC).", "r²SCAN single point, 14 runs (10 atoms): from 11 s (392 k-points, light settings) to 34 s (392 k-points, spin-polarised, light settings) on 4 vCPUs (AMD EPYC), summing to 5.7 min.", "r²SCAN single point, 17 runs (spin-polarised): from 12 s (10 atoms, 676 k-points) to 2.2 min (40 atoms, 256 k-points) on 16 vCPUs (AMD EPYC), summing to 9.4 min.", "r²SCAN relaxation, 8 runs (spin-polarised): from 19 s (10 atoms, 676 k-points, 4 steps) to 5.9 min (40 atoms, 256 k-points, 5 steps) on 16 vCPUs (AMD EPYC), summing to 11 min.", "r²SCAN single point, 10 runs (20 atoms, spin-polarised, light settings): from 83 s to 3.2 min (both of those: 200 k-points) on 16 vCPUs (AMD EPYC), summing to 20 min.", "r²SCAN single point with band energies (10 atoms, 1,024 k-points, bands at 181 k-points, spin-polarised): 43 s on 16 vCPUs (AMD EPYC).", "r²SCAN single point with density of states (10 atoms, 162 k-points, 1,296-point k-mesh for the density of states, spin-polarised): 23 s on 16 vCPUs (AMD EPYC).", "r²SCAN+SOC single point with density of states (10 atoms, 162 k-points, 1,296-point k-mesh for the density of states): 37 s on 16 vCPUs (AMD EPYC).", "Together these used 11 vCPU-hours."]}}